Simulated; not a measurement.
{"formula": "Ba2As6O11", "space_group": "P1", "property": "surface energy and band edges", "of": {"face": "(0 1 2)", "terminations": ["2 O, with As at 0.16 Å beneath it as cut", "O, with As at 0.10 Å and BaO at 0.30 Å beneath it as cut"]}, "method": {"name": "r²SCAN on a slab", "program": "dft"}, "notes": ["The cut breaks 10.7 Ba–O (2.74 to 3.20 Å) and 2.7 As–O (1.77 to 1.83 Å) bonds per nm², for the two new faces together.", "The slab's two sides differ, so its energy and stress are their means, and any pair of numbers is in the order of the terminations.", "The slab is bare and stoichiometric. A learned potential (PET-OMat) chose its cut.", "The remaining notes are on the crystal's structure and ground state.", "The gap in r²SCAN is typically 20 to 30% too narrow, by our tests."], "caution": "Some of these results are doubtful; see the notes after them.", "values": {"mean_surface_energy_J_per_m2": null, "ionisation_energy_eV": null, "electron_affinity_eV": null}, "structure": {"cell": {"a": 5.278, "b": 7.129, "c": 9.105, "alpha": 71.04, "beta": 86.42, "gamma": 82.83}, "sites": [["Ba", "1a", 0, 0, 0], ["Ba", "1a", 0.4692, 0.6168, 0.8624], ["As", "1a", 0.0404, 0.897, 0.5439], ["As", "1a", 0.4887, 0.7026, 0.3467], ["As", "1a", 0.499, 0.1804, 0.2658], ["As", "1a", 0.507, 0.166, 0.7059], ["As", "1a", 0.969, 0.4379, 0.1805], ["As", "1a", 0.9818, 0.4286, 0.6164], ["O", "1a", 0.1142, 0.9579, 0.7], ["O", "1a", 0.2365, 0.71, 0.2395], ["O", "1a", 0.2379, 0.2655, 0.1332], ["O", "1a", 0.2361, 0.3325, 0.7545], ["O", "1a", 0.3532, 0.7672, 0.5164], ["O", "1a", 0.5249, 0.9853, 0.881], ["O", "1a", 0.597, 0.9484, 0.2354], ["O", "1a", 0.7231, 0.3052, 0.1222], ["O", "1a", 0.7378, 0.3207, 0.753], ["O", "1a", 0.9052, 0.6612, 0.6535], ["O", "1a", 0.964, 0.62, 0.0066]], "relaxed_in": "r²SCAN", "starting_structure": "a calculated one from the Alexandria database", "slab": {"atoms": 95, "thickness_A": 21.5, "surface_cell": {"a": 5.28, "b": 14.21, "gamma": 85.1}}}, "ground_state": {"method": "r²SCAN", "program": "dft", "energy_above_hull_meV_per_atom": 0, "magnetic_order": "none"}, "notes_on_the_results": {"notes": ["As cut, the slab has an electric field inside, from a polar cut or from charge that passes between its sides, and it wasn't relaxed. Another termination of this face needn't have one. Such a field tilts a slab's levels, and makes its energy depend on its thickness. So its figures are unreliable, and none is given as a value."], "on_the_method": {"known_error": "None applies, since it gives no value."}}, "run_times": {"this_property": ["The learned potential PET-OMat, first guess at the structure, which DFT may not use (19 atoms): 15 s on 4 vCPUs (AMD EPYC).", "The learned potential PET-OMat, screening and relaxations of candidate slabs, 5 runs (at most 128 atoms): from 2.8 min (1 face) to 17 min (15 faces) on 16 vCPUs, summing to 36 min.", "r²SCAN single point, 15 runs: from 14 s (38 atoms, 18 k-points) to 12 min (114 atoms, 48 k-points, cell with vacuum) on 16 vCPUs, summing to 41 min.", "r²SCAN single point, 4 runs (19 atoms): from 24 s to 40 s (both of those: 48 k-points) on 4 vCPUs, summing to 1.9 min.", "r²SCAN relaxation in a fixed cell, 3 runs (6 k-points, cell with vacuum): from 43 s (57 atoms, 9 steps) to 5.1 min (114 atoms, 13 steps) on 16 vCPUs (AMD EPYC), summing to 7.4 min.", "r²SCAN single point with band energies (114 atoms, 6 k-points, bands at 17 k-points, cell with vacuum): 3.8 min on 16 vCPUs (AMD EPYC).", "r²SCAN single point with band energies, 2 runs (19 atoms, bands at 1 k-point): 18 s (18 k-points) and 20 s (24 k-points) on 4 vCPUs (AMD EPYC).", "HSE06 single point with band energies (19 atoms, 18 k-points, bands at 3 k-points): 28 s on 16 vCPUs (AMD EPYC).", "Together these used 24 vCPU-hours.", "These runs were for 6 cuts of its faces together."]}}